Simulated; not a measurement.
{"step": "Ru(acac)2(CO)2* → Ru(acac)2(CO)* + CO*", "covered_by": "Ru*, 36 in the cell, or 22.3 a nm²", "abbreviations": {"acac": "acetylacetonate, C5H7O2"}, "face": "RuAl(100)", "about": "Part of a network of reactions for the thermal atomic layer deposition of RuAl on itself. The slab was cut from the crystal at rev-vdW-DF2's lattice (a = 2.993 Å), and is 8.8 Å thick, with its lowest 57% of atoms held and Al outermost. In rev-vdW-DF2 it had the lowest surface energy of 8 endings of 5 low-index faces that aren't polar, each in its smallest cell, at chemical potentials midway between those of the film's equilibria with its two neighbouring solids. In rev-vdW-DF2's tests of this slab with Cl, CO and an adatom, a finer k-mesh than the energies' moved an energy of adsorption by up to 0.02 eV (0.9%), a wider cell (where the site was the same) by 0.02 eV (0.9%), and more held layers by 0.02 eV (1.2%), where the percentages are of those energies' mean size.", "method": "Plane-wave PAW DFT in our DFT code. rev-vdW-DF2 made the structures and vibrations, from starts that learned potentials proposed, and r²SCAN+rVV10, optB88-vdW and RPBE are single points on those structures. optB88-vdW is close kin to rev-vdW-DF2, so their agreement shows little. RPBE has no dispersion, so it binds large fragments too weakly, to the slab and to each other. A star marks what is adsorbed. Energies are electronic, with no zero-point energy unless they say so. PET-MAD ran with D3 dispersion. The slab is Al72Ru54, with its lowest 72 atoms held, in a cell of 1.61 nm² by 30 Å, with a dipole correction. Its k-mesh is 2×2 shifted for structures and 3×3 for energies, which are extrapolated from a Gaussian smearing of 0.2 eV. Each energy had a search for lower electronic states. rev-vdW-DF2's also tested for a magnet, and the other methods have spin only where it found one. In a bond or a structure the slab's atoms are marked (s) and the layer's (l), and z is from the slab's highest atom under the layer alone. Atoms count as bonded within 1.22 times the sum of their covalent radii plus 0.1 Å, and hollows of different stacking aren't told apart. Wavenumbers are with the slab held still, so by the reduced mass the stretch of a bond to one of its atoms is too low, by up to about half where that atom is much the lighter. The layer is held still too, so the stretch of a heavy atom's bond to one of its light atoms can be several times too low. The layer serves as the surface. Its atoms stay near their places in the lowest arrangement found in which all touch the slab, and none of the slab's moves by over about 1.8 Å. Each energy is taken against that layer alone. Whatever the equation names is added to the whole layer. Whether such a layer would form, or last at a process's temperature, isn't tested here. Each reactant and product is at its lowest found, in a cell of its own with the whole layer.", "the_layer_alone_in_rev-vdW-DF2": {"copies_by_their_bonds": {"Ru to 4 Al and 1 Ru": 18, "Ru to 1 Al": 10, "no bond to the slab": 8}, "contacts_of_bonding_length_between_copies": {"Ru–Ru": 124}}, "search": "The learned potential PET-MAD began 18 scans and 40 guesses with the bonds half made, and refined the lowest. DFT tried 1 of its lowest paths, and a lower one may exist. Moves between sites are taken to be faster than the step.", "known_errors": ["Against 15 barriers of small molecules on Ru, Rh, Ir and NiAl, derived from measurements (three are those of functionals that match molecular beams, one of them RPBE), the mean absolute error was 0.41 eV (46% of the mean size) in rev-vdW-DF2, 0.50 (55%) in r²SCAN+rVV10, 0.35 (39%) in optB88-vdW and 0.16 (18%) in RPBE. On average rev-vdW-DF2 put the 7 from the gas 0.56 eV (77%) too low, the 5 splittings on the surface 0.29 eV (31%) too low and the 3 recombinations 0.28 eV (22%) too high. In rev-vdW-DF2, 29 differences between them of over 0.2 eV (0.87 on average) were 58% off, and 86% had the right sign. So rev-vdW-DF2 missed our pass mark (0.2 eV and 25%, with differences under 50% off and 85% right in sign). RPBE met it. Trends between faces are barely tested. No measured case had a halogen, a precursor or a large ligand, or was on Mo or a silicide.", "In all 26 whole reactions that were checked against tabulated enthalpies (of metal halides, carbonyls and RuO₄), all four methods put the way from the gaseous precursor to the film too far uphill, by a mean 1.6 to 1.9 eV a molecule (47% to 57% of the mean size). Their spread doesn't show this error, and how it's shared among the steps is unknown.", "That check is of clean faces. Among spectators only two values were checked, water's binding among O on Ru and CO's barrier to burning among O on Rh (with 0.44 of a layer, against the measured 0.5), and the mean absolute error was 0.18 eV (20% of the mean size) in rev-vdW-DF2, 0.33 (37%) in r²SCAN+rVV10, 0.18 (21%) in optB88-vdW and 0.27 (30%) in RPBE. These are too few for a pass.", "A lower arrangement may exist. A fragment that is no step's reactant has seldom had such a start.", "Of 161 random states and tops on covered faces, a search twice as long from another seed found one lower by over 0.1 eV for 29 (18%), by 1.12 eV at most, and only a higher one for 25. It found one for 1 of the 2 that had none.", "In 14 random cases with no spin in the narrower cells, VASP's r²SCAN+rVV10 gave the saddles' heights over their two ends within 0.008 eV of this program's on average (1.0% of their mean size), and 0.04 eV at worst."], "outcome": "The top is a saddle that was converged on DFT's forces, with a negative curvature along its mode. DFT relaxations from its two sides gave the structures before and after it. Those could stop at 0.05 eV/Å, so either may be a shelf and no true minimum.", "top_above_the_reactants_eV": {"covered": {"rev-vdW-DF2": 1.23, "r²SCAN+rVV10": 1.19, "optB88-vdW": 1.23, "RPBE": 1.25, "range": "0.06 eV, 5% of their mean size (0.04 eV without RPBE)"}, "clean": {"rev-vdW-DF2": 0.93, "r²SCAN+rVV10": 0.96, "optB88-vdW": 0.9, "RPBE": 1.18}}, "top_above_the_free_molecule_eV": {"covered": {"rev-vdW-DF2": -3.95, "r²SCAN+rVV10": -4.35, "optB88-vdW": -3.94, "RPBE": -0.45, "range": "3.90 eV, 123% of their mean size (0.41 eV without RPBE)", "signs": "agree"}, "clean": {"rev-vdW-DF2": -3.58, "r²SCAN+rVV10": -3.5, "optB88-vdW": -3.96, "RPBE": -1.02}}, "rise_of_the_top_from_the_clean_face_eV": {"rev-vdW-DF2": -0.37, "r²SCAN+rVV10": -0.85, "optB88-vdW": 0.02, "RPBE": 0.57, "range": "1.42 eV, 314% of their mean size (0.87 eV without RPBE)", "signs": "differ, but only by RPBE's"}, "rates": {"about": "By transition-state theory, at kT/h over the highest in free energy of the top and the two sides, with no tunnelling, diffusion or count of equivalent paths. Where two fragments meet, a constant is per site, and is to be multiplied by both coverages. The adsorbate's atoms vibrate harmonically on a rigid slab, with imaginary modes and those under 50 cm⁻¹ raised to that, which understates the entropy of what is loosely bound. They leave out the layer's own vibrations and the entropy of its arrangements. The products apart have no energy here, so no rise to them is counted.", "°C": [200, 300, 400], "forward": {"rev-vdW-DF2_zero_point_change_to_the_top_eV": -0.09, "rev-vdW-DF2_prefactor_over_the_top_at_300_°C_per_s": "3.5e+13", "log10_rate_constant_per_s": {"rev-vdW-DF2": [1.3, 3.5, 5.1], "r²SCAN+rVV10": [1.7, 3.8, 5.3], "optB88-vdW": [1.3, 3.5, 5.1], "RPBE": [1.0, 3.3, 4.9], "range": [0.7, 0.5, 0.4], "range_without_RPBE": [0.4, 0.3, 0.2]}}, "from_the_gas": {"about": "Of an ideal gas that is trapped at every collision, and then either leaves or takes this step, on 15 sites a nm².", "collisions_per_site_and_s_at_10_Pa": [4300.0, 3900.0, 3600.0], "log10_chance_per_collision": {"rev-vdW-DF2": [0.0, 0.0, 0.0], "r²SCAN+rVV10": [0.0, 0.0, 0.0], "optB88-vdW": [0.0, 0.0, 0.0], "RPBE": [-3.0, -4.0, -4.6], "range": [3.0, 4.0, 4.6], "range_without_RPBE": [0.0, 0.0, 0.0]}}}, "in_rev-vdW-DF2": {"apart": {"Ru(acac)2(CO)2*": "C to 1 Ru (×5); O to 1 Ru (×3)"}, "along_the_path": {"before": {"eV_against_the_top_on_the_structures_mesh": -0.02, "parting_Ru1–C32_Å": 2.23, "bonded": "Ru to 1 Ru; C to 1 Ru (×5); O to 1 Ru (×2)"}, "top": {"eV_against_the_top_on_the_structures_mesh": 0.0, "parting_Ru1–C32_Å": 2.53, "bonded": "Ru to 1 Ru; C to 1 Ru (×5); O to 1 Ru (×2)"}, "after": {"eV_against_the_top_on_the_structures_mesh": -2.31, "parting_Ru1–C32_Å": 3.3, "bonded": "Ru to 1 Ru; C to 1 Ru (×5); O to 1 Ru (×3); C to 2 Ru; C to 5 Ru; O to 2 Ru"}}, "at_the_top": {"bonds_to_the_slab_Å": {"Ru1–Ru(l)": [2.74], "C6–Ru(l)": [2.12], "O7–Ru(l)": [1.99], "C8–Ru(l)": [2.28], "C22–Ru(l)": [2.27], "C24–Ru(l)": [2.19], "O29–Ru(l)": [2.06], "C32–Ru(l)": [1.9]}, "own_bonds_Å": {"C2–C6": 1.52, "Ru1–O7": 2.24, "C6–O7": 1.42, "C6–C8": 1.5, "C8–C10": 1.44, "C10–C11": 1.5, "Ru1–O15": 2.04, "C10–O15": 1.27, "C16–C20": 1.5, "Ru1–O21": 2.11, "C20–O21": 1.27, "C20–C22": 1.44, "C22–C24": 1.45, "C24–C25": 1.51, "Ru1–O29": 2.21, "C24–O29": 1.38, "Ru1–C30": 1.82, "C30–O31": 1.16, "Ru1–C32": 2.53, "C32–O33": 1.19}, "bader_charge_e": -1.24, "bader_charges_e": {"Ru1": 1.1, "C2": 0.02, "C6": 0.36, "O7": -1.01, "C8": -0.16, "C10": 0.78, "C11": 0.01, "O15": -1.07, "C16": 0.01, "C20": 0.81, "O21": -1.07, "C22": -0.16, "C24": 0.42, "C25": 0.01, "O29": -1.02, "C30": 0.96, "O31": -1.11, "C32": 0.68, "O33": -1.14}, "work_function_eV": {"the_layer_alone": 5.03, "with_it": 4.43}, "moment_of_the_cell_μB": {"the_layer_alone": 4.89, "with_it": 2.06}, "wavenumbers_cm-1": "45i 45 59 67 70 77 83 88 95 103 113 127 138 144 162 170 191 203 212 233 241 250 262 268 277 285 294 306 354 361 388 401 423 433 450 477 495 518 523 534 541 560 591 608 609 652 689 737 776 820 825 881 907 936 946 964 988 993 994 1006 1015 1049 1102 1140 1188 1190 1234 1287 1334 1339 1340 1346 1357 1379 1401 1405 1411 1412 1422 1426 1427 1461 1483 1732 1957 2677 2772 2901 2920 2940 2947 2960 2982 3007 3008 3011 3014 3040 3056", "sum_of_the_atoms_moments_without_their_signs_μB": {"about": "Some moments are opposed, so a change in the cell's moment may be one of their order.", "the_layer_alone": 4.9, "with_it": 4.2}, "structure_Å": "Ru1 0.00 0.00 5.61; C2 -4.25 -0.07 5.94; H3 -4.57 -1.08 5.63; H4 -5.14 0.58 5.96; H5 -3.84 -0.13 6.97; C6 -3.19 0.48 5.00; O7 -2.10 -0.42 4.94; C8 -2.85 1.93 5.19; H9 -3.77 2.52 5.33; C10 -1.87 2.30 6.17; C11 -1.97 3.64 6.86; H12 -2.17 3.47 7.93; H13 -1.00 4.16 6.78; H14 -2.76 4.26 6.43; O15 -0.92 1.56 6.55; C16 -2.34 -3.25 6.89; H17 -3.16 -2.96 6.21; H18 -2.59 -2.88 7.89; H19 -2.28 -4.34 6.88; C20 -1.08 -2.59 6.40; O21 -0.79 -1.46 6.90; C22 -0.27 -3.32 5.45; H23 -0.43 -4.40 5.52; C24 1.08 -2.93 5.11; C25 2.22 -3.81 5.57; H26 2.02 -4.89 5.35; H27 3.19 -3.49 5.12; H28 2.36 -3.74 6.66; O29 1.42 -1.60 5.07; C30 1.55 0.52 6.41; O31 2.51 0.88 6.96; C32 0.59 2.13 4.38; O33 0.80 3.08 5.06; Ru(l) 0.17 0.88 3.02; Ru(l) -3.96 0.70 3.05; Ru(l) -1.93 -1.10 3.08; Ru(l) -2.23 2.77 3.17; Ru(l) 0.06 -3.32 3.20; Ru(l) 2.04 -1.47 3.11"}}, "notes": ["Ru(acac)2(CO)2* is bound differently on the clean face (O to 1 Al (×4); C to 1 Al), so the two faces' values are of unlike states.", "Ru(acac)2(CO)2* is taken as it lands from the gas, with no full bond from its Ru to the slab. A form with one may be much lower, and may be the one in which it lands on another face.", "The two faces' tops are bound in unlike ways, so their difference includes a change of path."], "doubts": ["Some of these results are doubtful; see the notes after them."], "notes_on_the_results": {"doubts": ["Ru(acac)2(CO)2* has a moment in r²SCAN+rVV10 that differs from rev-vdW-DF2's by over 2 μB, so that energy may include the slab's own magnetism.", "Ru(acac)2(CO)2* had the program's warning on its electronic state: unconfirmed state.", "The top has a moment in r²SCAN+rVV10 that differs from rev-vdW-DF2's by over 2 μB, so that energy may include the slab's own magnetism.", "The top had the program's warning on its electronic state: changed order, unconfirmed state.", "The layer alone has a moment in r²SCAN+rVV10 and RPBE that differs from rev-vdW-DF2's by over 2 μB, so that energy may include the slab's own magnetism."]}, "run_times": ["a search for a fragment's layers with the learned potential PET-MAD (164 atoms): 3,886 s on 16 vCPUs (AMD EPYC).", "anneals by molecular dynamics, and relaxations with a learned potential, and not DFT (162 atoms): 92 s on one shared H100.", "relaxations with a learned potential, and not DFT (162 atoms): 1 s on one shared H100.", "rev-vdW-DF2 relaxation of a slab in our DFT code, 3 runs (162 atoms): 983 to 1,100 s each on 16 vCPUs (AMD EPYC, Intel Xeon).", "rev-vdW-DF2 single point on a slab in our DFT code, with a search for lower electronic states, 3 runs (162 to 195 atoms): 1,925 to 6,547 s each on 32 vCPUs (AMD EPYC, Intel Xeon).", "a search for a fragment's poses with the learned potential PET-MAD (195 atoms): 4,023 s on 16 vCPUs (AMD EPYC).", "a search for a step's saddles with the learned potential PET-MAD (195 atoms): 4,309 s on 16 vCPUs (Intel Xeon).", "rev-vdW-DF2 search for a saddle and its ends in our DFT code, with the learned potential PET-MAD choosing the steps (195 atoms): 11,369 s on 16 vCPUs (AMD EPYC).", "r²SCAN+rVV10 single point on a slab in our DFT code, with a search for lower electronic states, 2 runs (162 to 195 atoms): 793 to 905 s each on 32 vCPUs (AMD EPYC).", "optB88-vdW single point on a slab in our DFT code, with a search for lower electronic states, 2 runs (162 to 195 atoms): 394 to 447 s each on 32 vCPUs (AMD EPYC).", "RPBE single point on a slab in our DFT code, with a search for lower electronic states, 2 runs (162 to 195 atoms): 288 to 438 s each on 32 vCPUs (AMD EPYC).", "rev-vdW-DF2 single point on a slab in our DFT code, with a search for lower electronic states (162 atoms): 804 s on 16 vCPUs (Intel Xeon).", "rev-vdW-DF2 force constants of an adsorbate by finite differences in our DFT code, 6 runs (195 atoms): 2,790 to 8,198 s each on 16 vCPUs (AMD EPYC, Intel Xeon)."]}